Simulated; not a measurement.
{"property": "binding of a point defect to a dislocation", "host": "ZnO", "host_structure": "wurtzite", "dislocation": "perfect basal screw dislocation", "burgers_vector": "1/3⟨11-20⟩, 3.24 Å long", "line": "⟨11-20⟩", "form": "shuffle set, in the middle of a six-membered ring (rings as seen along the line)", "defect": "Fe in place of Zn", "series": ["Substitutes for Zn, and its vacancy, at the perfect basal screw dislocation (shuffle set) in ZnO, by defect", "Fe in place of Zn at the dislocations of ZnO, by dislocation"], "definition": "The defect's energy in the perfect crystal less that at its best place found at the core, each over the same cell without it, so that a positive value means attraction. The defect is defined by the atoms added and removed, and may take any shape. The main value has the Fermi level at the middle of each method's own gap, and on each side the charge that HSE06 makes stable there, among those found. The cores' own bands keep their filling.", "cell": "A periodic cell of 576 atoms, 12.9 Å long along the line, has two straight dislocations of opposite sign. Each lies 16 Å from the nearest other, and the cell was strained to cancel its mean stress, except along the line. They were begun undissociated, and the cell is too small for widely split partials. One dislocation takes the defect.", "method": "Plane-wave PAW DFT in our DFT code, at 0 K, with no vibrations or spin–orbit coupling. Every run has a cutoff of 330 eV (the middle of its fade, and below the program's default for many elements) and Gaussian smearing of 0.01 eV. r²SCAN relaxed the structures, at its own lattice. The values in HSE06 and a dielectric-dependent r²SCAN hybrid (23.0% exact exchange, which is 1/ε∞ in r²SCAN) are single points on those. Each supercell's energy follows our DFT code's search for lower electronic states, magnetic ones included. The reference is a perfect supercell of 576 atoms with the same length along the line. Forces are under 0.02 eV/Å, at the k-point (¼, ¼, ¼). Charged cells have Kumagai and Oba's correction, with r²SCAN's static permittivity (a mean of 9.1), and the two cells are aligned by the potential at the atoms farthest from the cores. A charge counts only where our own test finds its carriers bound to the defect, and not spread through the cell or along a core. A carrier that only a hybrid's own relaxation would trap is missed.", "search": "At the core the learned potential PET-OMat made 57 relaxations, from unlike sites and from random leaps. At each charge of the main search another learned potential relaxed 37 starts. DFT relaxed 17 structures: the lowest of those and some sites picked for their strain or bonding, and at other charges its own lowest and some with a bond opened. The perfect crystal was searched likewise, with 3 in DFT.", "known_errors": "This kind of calculation missed its small check against measurements. In Si, r²SCAN binds neutral O 44% and neutral B 90% more strongly than measured, and neutral Au 53% more weakly, though measurements average over sites. A weaker check of sites, mostly against images of nitride alloys, passed with 9 of 10: in eight cases in GaN, AlN and diamond (four from one experiment) r²SCAN puts the solute on the observed side of the core, as its size alone would, and in GaN it picks the dislocation that gathers more Al, but not the one that gathers more Mg. Binding energies in other hosts, and the charge levels, are unchecked. In 15 repeats, a cell with 1.8 times the atoms changed r²SCAN's binding by 0.025 eV (3%) on average, and by up to 0.08 eV (20%) for a charged dopant in GaAs. In 5, a longer line changed it by 0.016 eV (1%) on average. In 29 random cases, two searches from different seeds, one twice as wide and neither with exchanges of atoms, gave main values within 0.05 eV in 25. For a vacancy and an interstitial in SiC they differed by 0.6 and 0.7 eV (19 and 66%). In 6 cases the energy at some charge differed by over 0.1 eV, so the other charges and the levels are less sure. On 67 bindings in 14 semiconductors, r²SCAN in VASP differed by 0.024 eV (2%) on average, and at most by 0.18 eV (43%), for Cu in InP. That leaves out five in which VASP ended in another spin state, and those in which it gave no value. In 58 tests of r²SCAN, PBEsol and RPBE on small cells, these settings gave forces within 0.5% of those at 600 eV with the default cores.", "charge": {"at_the_core": 1, "in_the_perfect_crystal": 1}, "binding_energy_eV": {"r²SCAN": 0.07, "HSE06": 0.08, "dielectric-dependent r²SCAN hybrid": 0.07}, "agreement": "All find attraction. They span 0.01 eV, or 14% of their mean size.", "by_charge": {"+2": {"r²SCAN at the core": "leaves holes in a band", "r²SCAN in the perfect crystal": "not calculated"}, "+1": {"r²SCAN at the core": "4 O at 1.89–1.92 Å, 5.0 μB", "r²SCAN in the perfect crystal": "4 O at 1.90 Å, 5.0 μB", "binding_eV": {"r²SCAN": 0.07, "HSE06": 0.08}}, "0": {"r²SCAN at the core": "4 O at 1.97–2.05 Å, 4.0 μB, and metastable, as freeing carriers to a band gains 0.23 eV", "r²SCAN in the perfect crystal": "leaves electrons in a band"}, "−2": {"r²SCAN at the core": "leaves electrons in a band", "r²SCAN in the perfect crystal": "not calculated"}}, "charge_levels": {"about": "Transitions between the charges that count, in eV above the perfect crystal's valence edge, so with no shallow, hydrogen-like ones. HSE06 has only the charges that r²SCAN makes stable, or nearly so, in or near its gap, at the core or in the crystal. The core's are given only within the window in which the clean core stays neutral, as judged by the clean array's bands and by opening a bond to trap two carriers, with like trials of one.", "r²SCAN": {"crystal's_gap": 1.26, "in_the_perfect_crystal": "none found", "window": [0.01, 1.19], "at_the_core": "none found", "binding_eV_with_the_Fermi_level_at_the_window's_ends": [0.07, 0.07]}, "HSE06": {"crystal's_gap": 2.54, "in_the_perfect_crystal": "none found", "window": [0.03, 2.46], "at_the_core": {"+1/0": 2.21}, "binding_eV_with_the_Fermi_level_at_the_window's_ends": [0.08, 0.33]}}, "structures_in_r²SCAN": {"about": "Of the main states. Atoms are given in Å from the guest, with z along the line, and at the core y normal to (0001). The crystal's nearest neighbours are 1.97 Å apart. A Löwdin charge depends on its basis, and suits only a comparison of the two places.", "clean_core": {"period_ang": 3.24, "in_6.47_ang_of_line": {"rings_of_3_4_5_or_7_atoms": {}, "atoms_without_their_four_usual_neighbours": {}}, "shortest_and_longest_bonds_ang": {"Zn–O": [1.96, 2.06]}, "least_and_greatest_bond_angle_deg": [88, 132]}, "at_the_core": {"ang_from_the_core's_middle": 4.0, "clean_site's_Voronoi_volume_percent_over_the_crystal's": -0.8, "clean_site's_neighbours": {"O": 4}, "electron's_potential_energy_at_the_clean_site_over_the_far_atoms'_eV": -0.0, "nearest_atoms": "4 O at 1.89–1.92 Å", "ang_off_its_site": 0.01, "host_atoms_that_moved_over_0.3_bonds": 0, "Lowdin_charge_e": 1.59, "moment_added_to_the_cell_muB": 5.0, "guest's_Hirshfeld_moment_muB": 4.01, "charge_correction_eV": 0.11, "atoms": ["Fe 0.00 0.00 0.00", "O 0.02 1.88 0.15", "O -0.92 -0.60 1.55", "O 1.79 -0.61 0.18", "O -0.92 -0.59 -1.57", "Zn -2.83 0.04 1.18", "Zn 2.81 0.00 -1.45", "Zn -0.99 2.63 -1.48", "Zn -0.95 -2.64 1.53", "O 0.00 -3.21 -0.10", "Zn 1.87 2.61 0.38", "Zn 1.87 -2.64 0.09", "Zn 0.01 0.01 3.26", "Zn 0.01 0.01 -3.27", "Zn -0.95 -2.62 -1.72", "Zn -1.01 2.63 1.82", "Zn 2.81 0.00 1.83", "Zn -2.81 0.03 -2.07", "O -2.71 2.00 0.94"]}, "in_the_perfect_crystal": {"nearest_atoms": "4 O at 1.90 Å", "ang_off_its_site": 0.01, "host_atoms_that_moved_over_0.3_bonds": 0, "Lowdin_charge_e": 1.6, "moment_added_to_the_cell_muB": 5.0, "guest's_Hirshfeld_moment_muB": 4.01, "charge_correction_eV": 0.11, "atoms": ["Fe 0.00 0.00 0.00", "O 1.80 -0.60 0.00", "O -0.90 -0.60 -1.56", "O -0.90 -0.60 1.56", "O 0.00 1.90 0.00", "O 0.00 -3.21 0.00", "Zn -0.94 -2.64 -1.63", "Zn -0.94 -2.64 1.63", "Zn -0.94 2.63 1.64", "Zn -0.94 2.63 -1.64", "Zn 1.88 -2.64 0.00", "Zn 1.89 2.63 0.00", "Zn -2.83 0.01 -1.62", "Zn 0.01 0.01 -3.26", "Zn 0.01 0.01 3.26", "Zn -2.83 0.01 1.62", "Zn 2.82 0.01 -1.64", "Zn 2.82 0.01 1.64"]}}, "run_times": ["r²SCAN relaxation of the host alone in the dipole's cell, with a search for lower electronic states, in our DFT code (576 atoms): 30 s on one H100.", "a search of a defect's sites and shapes, with the learned potential PET-OMat, 2 runs (576 atoms): 154 to 268 s each on 16 vCPUs (AMD EPYC 9755, Intel Xeon 6975P-C).", "r²SCAN relaxation of the defect in the dipole's cell, with a search for lower electronic states, in our DFT code, 17 runs (576 atoms): 63 to 147 s each on one H100.", "relaxations with a learned potential, and not DFT, 8 runs (576 atoms): 4 to 8 s each on one shared H100.", "HSE06 single point of the defect in the dipole's cell, with a search for lower electronic states, in our DFT code, 2 runs (576 atoms): 98 to 201 s each on one H100.", "HSE06 single point of the host alone in the dipole's cell, with a search for lower electronic states, in our DFT code (576 atoms): 65 s on one H100.", "r²SCAN relaxation of carriers that the clean core traps, in the dipole's cell, with a search for lower electronic states, in our DFT code, 4 runs (576 atoms): 35 to 72 s each on one H100.", "dielectric-dependent r²SCAN hybrid single point of the defect in the dipole's cell, with a search for lower electronic states, in our DFT code (576 atoms): 153 s on one H100.", "dielectric-dependent r²SCAN hybrid single point of the host alone in the dipole's cell, with a search for lower electronic states, in our DFT code (576 atoms): 84 s on one H100.", "r²SCAN relaxation of the host alone in the perfect supercell, with a search for lower electronic states, in our DFT code (576 atoms): 26 s on one H100.", "r²SCAN relaxation of the defect in the perfect supercell, with a search for lower electronic states, in our DFT code, 3 runs (576 atoms): 50 to 72 s each on one H100.", "HSE06 single point of the defect in the perfect supercell, with a search for lower electronic states, in our DFT code (576 atoms): 100 s on one H100.", "HSE06 single point of the host alone in the perfect supercell, with a search for lower electronic states, in our DFT code (576 atoms): 68 s on one H100.", "dielectric-dependent r²SCAN hybrid single point of the defect in the perfect supercell, with a search for lower electronic states, in our DFT code (576 atoms): 165 s on one H100.", "dielectric-dependent r²SCAN hybrid single point of the host alone in the perfect supercell, with a search for lower electronic states, in our DFT code (576 atoms): 78 s on one H100."]}